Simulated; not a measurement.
{"series": "Ions by the loss of F from SiFClBrₙ, in the gas", "what_changes": "the number of Br ligands, n", "about": "These values are gathered from the members' own records, and the series may have further members that aren't given here. A pair of members is compared in the methods that have both. The methods disagree on it if two put it in opposite orders, each by more than any stated margin, and it's otherwise too close to tell if one is within that margin. Signs are counted likewise. A percentage is null where the mean size is within the margin. Agreement between methods doesn't show that they're right.", "quantities": [{"quantity": "the threshold at 0 K of dissociative attachment, with the electron on what is lost, in eV", "methods_and_checks": ["A threshold is the least energy that an electron has to bring for the parts at rest, with no barrier or resonance calculated, and a negative one means that the step gives out energy. Single points in PySCF, in a triple-zeta basis with diffuse functions (quadruple zeta for CCSD(T)), on ωB97X-D3(BJ) structures, with a shared spin–orbit shift and, unless the value is vertical, zero-point energy. A member may never have been made. Each ion has the lowest form that any start reached. Other isomers weren't searched for, and may lie lower. Thresholds of attachment aren't checked against measurements."], "members": [{"member": "e⁻ + SiFCl → SiCl + F⁻", "ωB97M-V": 3.07, "PBE0-D3(BJ)": 2.91, "r²SCAN-D4": 2.96, "B2GP-PLYP-D3(BJ)": 2.92, "CCSD(T)": 3.0}, {"member": "e⁻ + SiFClBr → SiClBr + F⁻", "ωB97M-V": 1.15, "PBE0-D3(BJ)": 1.41, "r²SCAN-D4": 1.6, "B2GP-PLYP-D3(BJ)": 1.29, "CCSD(T)": 1.29}, {"member": "e⁻ + SiFClBr2 → SiClBr2 + F⁻", "ωB97M-V": 3.16, "PBE0-D3(BJ)": 2.96, "r²SCAN-D4": 3.0, "B2GP-PLYP-D3(BJ)": 3.03, "CCSD(T)": 3.18}], "agreement": {"margin": 0.05, "all methods": {"on_each_member's_sign": {"agree": 3, "disagree": 0}, "on_each_pair's_order": {"agree": 2, "disagree": 0, "too_close_to_tell": 1}}, "PBE0-D3(BJ) against ωB97M-V": {"on_each_member's_sign": {"agree": 3, "disagree": 0}, "on_each_pair's_order": {"agree": 2, "disagree": 0, "too_close_to_tell": 1}, "mean_difference": -0.0333, "mean_absolute_difference_as_percent_of_the_mean_size": 8.4, "mean_absolute_difference_in_changes_between_members_as_percent_of_their_mean_size": 22.9}, "r²SCAN-D4 against ωB97M-V": {"on_each_member's_sign": {"agree": 3, "disagree": 0}, "on_each_pair's_order": {"agree": 2, "disagree": 0, "too_close_to_tell": 1}, "mean_difference": 0.06, "mean_absolute_difference_as_percent_of_the_mean_size": 9.8, "mean_absolute_difference_in_changes_between_members_as_percent_of_their_mean_size": 30.3}, "B2GP-PLYP-D3(BJ) against ωB97M-V": {"on_each_member's_sign": {"agree": 3, "disagree": 0}, "on_each_pair's_order": {"agree": 3, "disagree": 0}, "mean_difference": -0.0467, "mean_absolute_difference_as_percent_of_the_mean_size": 5.7, "mean_absolute_difference_in_changes_between_members_as_percent_of_their_mean_size": 14.4}, "CCSD(T) against ωB97M-V": {"on_each_member's_sign": {"agree": 3, "disagree": 0}, "on_each_pair's_order": {"agree": 3, "disagree": 0}, "mean_difference": 0.03, "mean_absolute_difference_as_percent_of_the_mean_size": 3.1, "mean_absolute_difference_in_changes_between_members_as_percent_of_their_mean_size": 10.4}}}, {"quantity": "the threshold at 0 K of dissociative ionisation, in eV", "methods_and_checks": ["A threshold is the least energy that an electron has to bring for the parts at rest, with no barrier or resonance calculated, and a negative one means that the step gives out energy. Single points in PySCF, in a triple-zeta basis with diffuse functions (quadruple zeta for CCSD(T)), on ωB97X-D3(BJ) structures, with a shared spin–orbit shift and, unless the value is vertical, zero-point energy. A member may never have been made. Each ion has the lowest form that any start reached. Other isomers weren't searched for, and may lie lower. The check that follows covers only the members that are marked as within it. On 16 measured thresholds of dissociative ionisation (of halomethanes, three hydrides and three carbonyls), ωB97M-V is off by a mean of 0.25 eV (2.1%), which passes the limit of 3% that was set beforehand, as do its trends."], "members": [{"member": "e⁻ + SiFCl → SiCl⁺ + F + 2 e⁻", "ωB97M-V": 13.53, "PBE0-D3(BJ)": 13.57, "r²SCAN-D4": 13.73, "B2GP-PLYP-D3(BJ)": 13.55, "CCSD(T)": 13.64}, {"member": "e⁻ + SiFClBr → SiClBr⁺ + F + 2 e⁻", "ωB97M-V": 13.93, "PBE0-D3(BJ)": 13.91, "r²SCAN-D4": 14.04, "B2GP-PLYP-D3(BJ)": 13.96, "CCSD(T)": 14.06}, {"member": "e⁻ + SiFClBr2 → SiClBr2⁺ + F + 2 e⁻", "ωB97M-V": 14.1, "PBE0-D3(BJ)": 13.95, "r²SCAN-D4": 14.08, "B2GP-PLYP-D3(BJ)": 14.03, "CCSD(T)": 14.18}], "agreement": {"margin": 0.05, "all methods": {"on_each_member's_sign": {"agree": 3, "disagree": 0}, "on_each_pair's_order": {"agree": 2, "disagree": 0, "too_close_to_tell": 1}}, "PBE0-D3(BJ) against ωB97M-V": {"on_each_member's_sign": {"agree": 3, "disagree": 0}, "on_each_pair's_order": {"agree": 2, "disagree": 0, "too_close_to_tell": 1}, "mean_difference": -0.0433, "mean_absolute_difference_as_percent_of_the_mean_size": 0.5, "mean_absolute_difference_in_changes_between_members_as_percent_of_their_mean_size": 33.3}, "r²SCAN-D4 against ωB97M-V": {"on_each_member's_sign": {"agree": 3, "disagree": 0}, "on_each_pair's_order": {"agree": 2, "disagree": 0, "too_close_to_tell": 1}, "mean_difference": 0.0967, "mean_absolute_difference_as_percent_of_the_mean_size": 0.8, "mean_absolute_difference_in_changes_between_members_as_percent_of_their_mean_size": 38.6}, "B2GP-PLYP-D3(BJ) against ωB97M-V": {"on_each_member's_sign": {"agree": 3, "disagree": 0}, "on_each_pair's_order": {"agree": 3, "disagree": 0}, "mean_difference": -0.00667, "mean_absolute_difference_as_percent_of_the_mean_size": 0.3, "mean_absolute_difference_in_changes_between_members_as_percent_of_their_mean_size": 17.5}, "CCSD(T) against ωB97M-V": {"on_each_member's_sign": {"agree": 3, "disagree": 0}, "on_each_pair's_order": {"agree": 3, "disagree": 0}, "mean_difference": 0.107, "mean_absolute_difference_as_percent_of_the_mean_size": 0.8, "mean_absolute_difference_in_changes_between_members_as_percent_of_their_mean_size": 8.8}}}, {"quantity": "the threshold at 0 K of dissociative attachment, with the electron on what remains, in eV", "methods_and_checks": ["A threshold is the least energy that an electron has to bring for the parts at rest, with no barrier or resonance calculated, and a negative one means that the step gives out energy. Single points in PySCF, in a triple-zeta basis with diffuse functions (quadruple zeta for CCSD(T)), on ωB97X-D3(BJ) structures, with a shared spin–orbit shift and, unless the value is vertical, zero-point energy. A member may never have been made. Each ion has the lowest form that any start reached. Other isomers weren't searched for, and may lie lower. Thresholds of attachment aren't checked against measurements."], "members": [{"member": "e⁻ + SiFCl → SiCl⁻ + F", "ωB97M-V": 5.3, "PBE0-D3(BJ)": 4.83, "r²SCAN-D4": 4.88, "B2GP-PLYP-D3(BJ)": 5.11, "CCSD(T)": 5.11}, {"member": "e⁻ + SiFClBr → SiClBr⁻ + F", "ωB97M-V": 3.27, "PBE0-D3(BJ)": 3.2, "r²SCAN-D4": 3.41, "B2GP-PLYP-D3(BJ)": 3.34, "CCSD(T)": 3.32}, {"member": "e⁻ + SiFClBr2 → SiClBr2⁻ + F", "ωB97M-V": 3.34, "PBE0-D3(BJ)": 3.25, "r²SCAN-D4": 3.45, "B2GP-PLYP-D3(BJ)": 3.4, "CCSD(T)": 3.46}], "agreement": {"margin": 0.05, "all methods": {"on_each_member's_sign": {"agree": 3, "disagree": 0}, "on_each_pair's_order": {"agree": 2, "disagree": 0, "too_close_to_tell": 1}}, "PBE0-D3(BJ) against ωB97M-V": {"on_each_member's_sign": {"agree": 3, "disagree": 0}, "on_each_pair's_order": {"agree": 2, "disagree": 0, "too_close_to_tell": 1}, "mean_difference": -0.21, "mean_absolute_difference_as_percent_of_the_mean_size": 5.3, "mean_absolute_difference_in_changes_between_members_as_percent_of_their_mean_size": 19.7}, "r²SCAN-D4 against ωB97M-V": {"on_each_member's_sign": {"agree": 3, "disagree": 0}, "on_each_pair's_order": {"agree": 2, "disagree": 0, "too_close_to_tell": 1}, "mean_difference": -0.0567, "mean_absolute_difference_as_percent_of_the_mean_size": 5.6, "mean_absolute_difference_in_changes_between_members_as_percent_of_their_mean_size": 27.6}, "B2GP-PLYP-D3(BJ) against ωB97M-V": {"on_each_member's_sign": {"agree": 3, "disagree": 0}, "on_each_pair's_order": {"agree": 3, "disagree": 0}, "mean_difference": -0.02, "mean_absolute_difference_as_percent_of_the_mean_size": 2.7, "mean_absolute_difference_in_changes_between_members_as_percent_of_their_mean_size": 12.8}, "CCSD(T) against ωB97M-V": {"on_each_member's_sign": {"agree": 3, "disagree": 0}, "on_each_pair's_order": {"agree": 3, "disagree": 0}, "mean_difference": -0.00667, "mean_absolute_difference_as_percent_of_the_mean_size": 3.0, "mean_absolute_difference_in_changes_between_members_as_percent_of_their_mean_size": 15.3}}}]}